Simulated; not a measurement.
{"formula": "Ga2SnGeS6", "space_group": "Fdd2", "property": "the band gap in the modified Becke–Johnson potential, a semilocal stand-in for a hybrid", "method": {"name": "the mBJ potential, starting from the crystal as relaxed in r²SCAN+rVV10", "program": "VASP 6.6.1", "run_in": "mBJ", "in_general": "Tran and Blaha's potential (2009) is made for gaps. It is self-consistent on the ground state's structure and magnetic order, without spin–orbit coupling. In our tests against measured gaps, it erred by 0.2 eV without bias for 29 common s–p semiconductors, where r²SCAN was 0.55 too low. mBJ averaged 0.7 too low for wide-gap insulators, 0.4 for empty d shells and 1.3 for copper(I). Open d shells can be far off. VASP gives the potential and its levels, and our own scripts find the band edges.", "caveats": ["The authors of mBJ fitted its two parameters to the measured band gaps of 23 solids, and this crystal may have been among them."]}, "structure": {"cell": {"a": 7.167, "b": 45.27, "c": 11.646}, "sites": [["Ga", "16b", 0.0075, 0.1844, 0], ["Ga", "16b", 0.0268, 0.1336, 0.2306], ["Sn", "16b", 0.04, 0.3256, 0.0976], ["Ge", "8a", 0, 0, 0.3129], ["Ge", "8a", 0, 0, 0.8022], ["S", "16b", -0.0021, 0.0397, 0.2031], ["S", "16b", 0.0135, 0.3695, 0.924], ["S", "16b", -0.0049, 0.1441, 0.8933], ["S", "16b", 0.0074, 0.2544, 0.1773], ["S", "16b", 0.0172, 0.0392, 0.6861], ["S", "16b", 0.0923, 0.1809, 0.1857]], "relaxed_in": "r²SCAN+rVV10", "starting_structure": "a calculated one from the Materials Project"}, "values": {"band_gap_in_mBJ_in_eV": 1.94, "excess_of_the_least_direct_gap_over_the_band_gap_in_mBJ_in_eV": 0.05}, "notes_on_the_results": {"notes": ["Band gap in mBJ, by VASP, on the structure that r²SCAN+rVV10 gave: 1.94 eV, indirect, from a point near k = (0.29, 0, 0) to Γ. At their nearest, the two edges' k-points lie 0.25 Å⁻¹ apart. The least direct gap is 1.99 eV, at Γ. Here k is in the reciprocal axes of the conventional cell.", "The potential's strength c, which follows from the cell's mean of |∇ρ|/ρ, is 1.26. Becke and Johnson's own potential has c = 1.", "Band gap in r²SCAN+rVV10 itself, by our DFT code in the ground state: 1.51 eV, direct, at Γ."]}, "run_times": {"this_calculation": ["VASP, mBJ ground state and band-edge search (40 atoms, 15 k-points): 34 min on 16 vCPUs (Intel Xeon)."]}}